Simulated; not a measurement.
{"formula": "Al2(SeO3)3·6H2O", "space_group": "P-62c", "property": "orbital make-up of the electronic states", "method": {"name": "r²SCAN+rVV10, with Löwdin's projections of the states", "program": "our DFT code", "known_error": "In our tests on 61 crystals, our DFT code and VASP agreed within 0.05 eV on a centre and 1 point on a share nine times in ten, but another choice of orbitals often changes a share by 10 to 60% of itself, and typically moves a centre by 0.1 eV, or by 0.3 for an early metal's d and 0.7 for a metal's p."}, "notes": ["Our DFT code projects the states on free atoms' orbitals, made orthogonal by Löwdin's method, and our own script averages over energy, so counts and shares are approximate.", "A shell's centre is the mean energy of the middle 80% of its filled states, over all its element's atoms, and its marks are the means around their 10% and 90% points. Its count includes its share of the bonds, so a formally empty shell has one too.", "What a shell has below the lowest energy that is counted, as in the 2s bands of N, O and F, is left out, so its count can be short.", "Energies are from the valence-band top, and states are counted down to −12 eV. A shell may have gaps between its marks, so its centre is a mean and needn't be a level. Weight in a distant band can pull a mark far out, and the centre too.", "The shares of the highest filled and the lowest empty state are means over any states that are degenerate with them. Those within 0.3 eV can differ, since a flatter band nearby can outweigh that state.", "The rest of the states lies in shells that aren't named, such as most elements' outer s, or in no orbital, as between the atoms.", "These states are calculated without spin–orbit coupling, which would split Se 4p.", "The remaining notes are on the crystal's structure and ground state.", "In a crystal of molecules, the gap in r²SCAN+rVV10 was typically 35 to 45% narrower than by G₀W₀ in our tests."], "caution": "The crystal's structure or ground state is in some doubt; see the notes after the results.", "structure": {"cell": {"a": 8.688, "c": 10.618}, "sites": [["Al", "4f", "1/3", "2/3", 0.0299], ["H", "12i", 0.0541, 0.4801, 0.5987], ["H", "12i", 0.1947, 0.4166, 0.6381], ["Se", "6h", 0.1274, 0.7493, 0.25], ["O", "6h", 0.3129, 0.2251, 0.25], ["O", "12i", 0.133, 0.6228, 0.1266], ["O", "12i", 0.164, 0.4808, 0.5737]], "relaxed_in": "r²SCAN+rVV10", "starting_structure": "a calculated one from the Materials Project"}, "values": {"filled_shells": {"Al 3p": {"electrons_per_atom": 0.7, "centre_eV": -4.82, "lower_mark_eV": -7.6, "upper_mark_eV": -2.0}, "H 1s": {"electrons_per_atom": 0.4, "centre_eV": -7.06, "lower_mark_eV": -8.4, "upper_mark_eV": -4.1}, "Se 4p": {"electrons_per_atom": 2.1, "centre_eV": -4.41, "lower_mark_eV": -6.6, "upper_mark_eV": -0.9}, "O 2p": {"electrons_per_atom": 5.0, "centre_eV": -3.1, "lower_mark_eV": -7.4, "upper_mark_eV": -0.6}}, "shares_within_0.3_eV_of_the_valence_band_top_percent": {"O 2p": 78, "Se 4p": 10, "H 1s": 1, "the rest": 11}, "shares_within_0.3_eV_of_the_conduction_band_bottom_percent": {"Se 4p": 52, "O 2p": 23, "H 1s": 4, "Al 3p": 1, "the rest": 21}, "shares_of_the_highest_filled_state_percent": {"O 2p": 77, "Se 4p": 11, "H 1s": 1, "the rest": 11}, "shares_of_the_lowest_empty_state_percent": {"Se 4p": 49, "O 2p": 22, "H 1s": 4, "the rest": 25}}, "ground_state": {"method": "r²SCAN+rVV10", "program": "our DFT code", "energy_above_hull_meV_per_atom": 2, "magnetic_order": "none"}, "notes_on_the_results": {"notes": ["The remaining notes are on the crystal's structure and ground state.", "Learned potentials relaxed some other structures of this formula and put them higher, and DFT didn't calculate them, so one may still be lower."]}, "run_times": {"this_property": ["Our DFT code, r²SCAN+rVV10 single point with density of states (64 atoms, 48 k-points, 384-point k-mesh for the density of states): 4.0 min on 16 vCPUs (Intel Xeon)."]}}